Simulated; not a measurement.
{"material": "amorphous SiO₂/largely crystalline HfO₂ with an oxide layer of 75% Mo and 25% In", "family": "dipole layers between amorphous silica and largely crystalline hafnia", "design": {"dopant": "Mo", "codopant": "In", "share": 25}, "added_cations_1e14_per_cm2": {"In": 1.81, "Mo": 5.44}, "method": "Learned potentials made this structure. NEP89 quenched the two films, and PET-MAD relaxed them, and then, with every mass set to 25 u, melted the middle of the stack at 5000 K, held it at 3200 K for 4.5 ps, cooled it to 1400 K in 9 ps and then to 100 K, and relaxed it. r²SCAN at 500 eV (PAW, Γ point, dipole correction) then relaxed it for up to 12 steps, towards 0.12 eV/Å. Atoms tagged 0 stayed where the potentials put them, and those tagged 2 moved as one body. The undoped stacks' and crystalline oxides' values were calculated beforehand in the DFT code, with the same PAW files. A threshold shift is the vacuum step of a blank, which is the same stack with a layer of HfO₂, less this stack's.", "check_against_measurements": "This method missed its check: for six elements, differences between mean shifts were 0.32 V off, where 0.25 was allowed and predicting no change gives 0.44. That supports a large change's direction, and not its size. The other quantities are unchecked. No measured shift was compared for In. No measured shift was compared for Mo.", "limits": "There is no silicon channel, gate metal or fixed charge, and the layer was put at the interface by hand. The potentials have no explicit long-range electrostatics. PET-MAD's energies favour large dipoles more than r²SCAN's do, so it probably exaggerates differences between layers. The slab's free faces can set its gap. The melt's height is fixed by an assumed volume for each oxide, which the added thickness mostly repeats.", "note": "This is one small glass. Its step scatters from glass to glass by 0.6 to 1.2 V, depending on the layer, so only the mean of many is a prediction. A state's shares are as the DFT code divides it among the atoms, and another division would give other shares.", "zero_of_the_shifts": "The blank only adds HfO₂ to HfO₂, which should shift nothing, yet its vacuum step lies 0.26 ± 0.05 V from that of the stack with no layer, for an unknown cause. So the zero of these shifts is unsure by about that much, and those from the blank were mostly more negative than the measured ones.", "threshold_shift_of_all_cells_V": {"mean": -0.289, "standard_error": 0.073, "cells": 125, "mean_from_the_stack_with_no_layer": -0.028}, "r2SCAN": {"vacuum_step_hafnia_less_silica_eV": -0.671, "slab_gap_eV": 1.805, "highest_filled_state_shares": {"O": 0.94, "Si": 0.0, "Hf": 0.04, "In": 0.02, "Mo": 0.0}, "lowest_empty_state_shares": {"O": 0.36, "Si": 0.01, "Hf": 0.02, "In": 0.0, "Mo": 0.61}, "threshold_shift_V": -0.559, "largest_force_left_eV_per_angstrom": 0.21, "dopants": {"In": {"effective_coordination_number": 4.82, "oxygen_bond_angstrom": 2.1, "share_of_its_oxygens_on_Si": 0.2, "share_of_its_oxygens_on_Hf": 0.7}, "Mo": {"effective_coordination_number": 3.88, "oxygen_bond_angstrom": 1.782, "share_of_its_oxygens_on_Si": 0.08, "share_of_its_oxygens_on_Hf": 0.64}}, "Si_O_Si_bridges": 45, "oxygens_on_one_Si": 6, "O_O_bonds": 0}, "structure_from_the_learned_potentials": {"cell_angstrom": [10.5, 10.5, 30.0], "elements": "O Si O O Si Si O O O O O Si O Si O Si O O Si O O O O Si Si O Si O Si O Si O O O Si Si O O Si O O O Si O Si O Si Si Si O O O Si Si O O O Si O O O O O O O Si O O O O O O O O O Hf Hf O O O O O O O O Hf O O O O O O O Hf O O O O O O Hf Hf O O O O Hf O Hf Hf O O O Hf Hf O O O O Hf O O O Hf O Hf O O O Hf Hf Hf O Hf O Hf O Hf Hf Hf Hf O O Hf In O O O O O O O Mo O O O Mo Mo O Mo O O O O Mo In O O O O O Mo O", "tags": "10000011001001100010110110111100101010111001000100110000111000100000101021221112222212211222121221111221111112211112122111212222222222111122111111111111111111111111111111111", "positions_angstrom": [[8.323, 9.362, 9.448], [5.124, 1.172, 6.04], [5.323, 3.706, 8.378], [8.865, 1.651, 5.742], [7.66, 2.62, 6.261], [10.136, 1.412, 6.713], [8.084, 0.524, 12.234], [3.645, 0.544, 10.168], [8.237, 4.099, 6.009], [4.528, 6.225, 8.384], [4.929, 6.31, 11.442], [8.641, 9.618, 7.869], [7.549, 8.554, 5.018], [4.348, 2.732, 12.935], [3.06, 3.0, 12.008], [0.167, 6.698, 8.404], [8.772, 8.165, 7.167], [3.753, 8.69, 8.845], [2.882, 9.994, 9.201], [9.89, 0.076, 7.591], [9.549, 3.82, 10.08], [4.866, 1.218, 12.371], [0.75, 8.021, 7.607], [7.621, 9.674, 13.05], [0.553, 8.647, 10.824], [2.434, 0.303, 7.903], [7.059, 8.853, 10.338], [7.467, 8.47, 11.881], [2.201, 3.634, 10.781], [3.216, 4.37, 9.758], [5.025, 7.752, 8.428], [9.002, 6.321, 5.199], [5.958, 1.966, 10.143], [10.246, 2.674, 7.741], [9.499, 0.842, 11.486], [6.013, 2.256, 8.574], [10.174, 9.843, 11.529], [3.163, 4.462, 6.98], [10.295, 2.57, 9.353], [1.03, 4.458, 11.597], [5.968, 9.995, 10.566], [3.552, 1.296, 5.659], [1.809, 5.321, 6.678], [4.133, 2.208, 14.472], [9.44, 5.14, 6.227], [1.423, 5.681, 8.231], [2.34, 0.419, 6.294], [10.007, 3.853, 11.662], [8.935, 7.883, 5.559], [7.305, 10.165, 7.145], [1.571, 9.472, 9.923], [10.034, 2.258, 12.172], [4.047, 4.688, 8.372], [1.264, 8.144, 6.058], [5.156, 1.198, 7.677], [0.493, 4.634, 5.958], [6.27, 7.744, 9.484], [5.089, 0.776, 10.813], [9.507, 1.256, 9.91], [9.471, 5.82, 7.705], [0.996, 1.225, 5.888], [10.416, 8.448, 5.155], [9.003, 4.799, 12.481], [2.024, 6.709, 5.812], [6.22, 2.295, 5.549], [6.49, 9.203, 6.097], [7.465, 2.416, 7.866], [5.609, 8.139, 6.952], [10.437, 7.384, 9.913], [2.268, 9.375, 5.771], [1.351, 2.555, 9.873], [5.518, 10.246, 5.362], [4.486, 4.987, 24.932], [3.098, 5.054, 21.069], [6.971, 10.235, 23.165], [8.446, 3.236, 24.551], [4.22, 6.716, 20.892], [2.288, 10.293, 13.538], [7.296, 4.602, 14.992], [1.721, 3.232, 23.166], [4.489, 8.484, 24.929], [6.968, 3.237, 23.169], [9.693, 3.244, 22.964], [4.489, 1.486, 24.929], [8.739, 9.16, 14.113], [5.856, 4.987, 23.459], [4.446, 10.238, 22.972], [2.95, 8.166, 20.48], [7.224, 2.97, 19.419], [1.721, 6.732, 23.168], [2.046, 1.48, 24.979], [9.741, 1.488, 24.918], [4.505, 4.48, 16.244], [0.608, 4.983, 23.451], [3.57, 8.815, 15.047], [7.3, 8.487, 24.98], [2.046, 4.98, 24.981], [3.139, 1.341, 20.808], [5.422, 8.477, 21.352], [7.481, 9.778, 16.585], [4.586, 10.231, 20.748], [0.611, 8.482, 23.448], [4.442, 6.738, 22.973], [0.339, 1.575, 21.271], [0.7, 10.187, 19.295], [5.6, 1.508, 21.308], [4.418, 2.573, 16.85], [5.034, 6.332, 19.143], [9.105, 5.829, 17.96], [0.611, 1.482, 23.448], [7.302, 1.485, 24.979], [0.769, 8.28, 14.844], [1.791, 3.199, 19.826], [9.624, 10.182, 20.806], [3.967, 3.313, 20.876], [2.046, 8.484, 24.979], [8.335, 8.784, 20.588], [6.97, 6.735, 23.169], [1.724, 10.233, 23.163], [1.413, 8.292, 19.286], [5.659, 4.819, 21.276], [7.102, 5.266, 17.448], [9.739, 4.988, 24.925], [6.278, 4.84, 19.352], [9.741, 8.484, 24.92], [8.447, 6.734, 24.552], [4.441, 3.241, 22.974], [9.694, 6.737, 22.964], [7.299, 4.985, 24.982], [3.192, 3.232, 24.558], [8.447, 10.234, 24.549], [5.858, 1.485, 23.458], [9.697, 10.236, 22.964], [3.193, 10.232, 24.555], [2.329, 8.178, 17.549], [5.795, 5.91, 16.084], [0.376, 8.511, 21.286], [4.006, 9.061, 17.093], [3.193, 6.732, 24.558], [5.859, 8.486, 23.457], [4.429, 0.066, 14.254], [3.023, 6.696, 13.574], [8.105, 5.776, 19.723], [2.108, 1.125, 19.111], [7.093, 4.894, 12.94], [5.318, 7.655, 16.76], [0.264, 5.039, 21.345], [2.647, 2.036, 17.465], [4.325, 8.845, 12.523], [4.545, 0.415, 16.242], [6.014, 0.07, 19.316], [5.997, 6.535, 14.004], [4.61, 7.142, 12.881], [10.151, 10.007, 16.641], [3.511, 10.183, 18.864], [0.015, 6.816, 19.036], [8.016, 3.284, 16.043], [7.27, 1.277, 19.898], [9.66, 3.486, 19.413], [0.231, 3.36, 20.703], [4.701, 3.351, 18.938], [8.895, 7.306, 16.668], [6.599, 2.491, 16.793], [8.679, 0.613, 19.054], [2.034, 8.554, 13.779], [9.275, 7.008, 20.934], [9.415, 4.094, 16.909], [5.445, 3.847, 12.724], [6.282, 9.986, 13.881], [8.686, 2.161, 14.99], [8.169, 1.145, 21.428], [8.893, 9.069, 16.006], [1.325, 8.015, 12.118]]}, "structure_after_r2SCAN": {"cell_angstrom": [10.5, 10.5, 30.0], "elements": "O Si O O Si Si O O O O O Si O Si O Si O O Si O O O O Si Si O Si O Si O Si O O O Si Si O O Si O O O Si O Si O Si Si Si O O O Si Si O O O Si O O O O O O O Si O O O O O O O O O Hf Hf O O O O O O O O Hf O O O O O O O Hf O O O O O O Hf Hf O O O O Hf O Hf Hf O O O Hf Hf O O O O Hf O O O Hf O Hf O O O Hf Hf Hf O Hf O Hf O Hf Hf Hf Hf O O Hf In O O O O O O O Mo O O O Mo Mo O Mo O O O O Mo In O O O O O Mo O", "tags": "10000011001001100010110110111100101010111001000100110000111000100000101021221112222212211222121221111221111112211112122111212222222222111122111111111111111111111111111111111", "positions_angstrom": [[8.364, 9.324, 9.435], [5.124, 1.172, 6.04], [5.323, 3.706, 8.378], [8.865, 1.651, 5.742], [7.66, 2.62, 6.261], [10.136, 1.412, 6.713], [8.213, 0.378, 12.221], [3.693, 0.503, 10.153], [8.237, 4.099, 6.009], [4.528, 6.225, 8.384], [5.768, 6.031, 11.81], [8.641, 9.618, 7.869], [7.549, 8.554, 5.018], [4.336, 2.449, 13.013], [3.131, 2.788, 11.976], [0.167, 6.698, 8.404], [8.772, 8.165, 7.167], [3.753, 8.69, 8.845], [2.887, 9.99, 9.194], [9.89, 0.076, 7.591], [9.628, 3.734, 10.129], [4.93, 0.994, 12.362], [0.75, 8.021, 7.607], [7.824, 9.482, 13.0], [0.617, 8.561, 10.81], [2.434, 0.303, 7.903], [7.112, 8.776, 10.313], [7.605, 8.347, 11.797], [2.28, 3.529, 10.799], [3.256, 4.357, 9.789], [5.025, 7.752, 8.428], [9.002, 6.321, 5.199], [5.971, 1.935, 10.139], [10.246, 2.674, 7.741], [9.62, 0.739, 11.491], [6.013, 2.256, 8.574], [10.303, 9.745, 11.573], [3.163, 4.462, 6.98], [10.364, 2.514, 9.358], [1.12, 4.334, 11.643], [6.045, 9.942, 10.521], [3.552, 1.296, 5.659], [1.809, 5.321, 6.678], [4.08, 1.769, 14.48], [9.44, 5.14, 6.227], [1.423, 5.681, 8.231], [2.34, 0.419, 6.294], [10.093, 3.729, 11.716], [8.935, 7.883, 5.559], [7.305, 10.165, 7.145], [1.594, 9.43, 9.908], [10.194, 2.123, 12.172], [4.047, 4.688, 8.372], [1.264, 8.144, 6.058], [5.156, 1.198, 7.677], [0.493, 4.634, 5.958], [6.278, 7.699, 9.462], [5.149, 0.698, 10.784], [9.619, 1.17, 9.916], [9.471, 5.82, 7.705], [0.996, 1.225, 5.888], [10.416, 8.448, 5.155], [9.052, 4.587, 12.562], [2.024, 6.709, 5.812], [6.22, 2.295, 5.549], [6.49, 9.203, 6.097], [7.465, 2.416, 7.866], [5.609, 8.139, 6.952], [10.432, 7.349, 9.902], [2.268, 9.375, 5.771], [1.437, 2.506, 9.82], [5.518, 10.246, 5.362], [5.111, 4.004, 24.719], [3.682, 4.214, 20.913], [7.595, 9.252, 22.951], [9.07, 2.253, 24.338], [4.902, 5.778, 20.62], [2.456, 9.85, 13.626], [7.382, 4.267, 14.906], [2.345, 2.25, 22.952], [5.113, 7.502, 24.716], [7.592, 2.254, 22.956], [10.318, 2.261, 22.751], [5.113, 0.502, 24.716], [8.938, 8.837, 13.989], [6.48, 4.004, 23.246], [5.071, 9.255, 22.759], [3.618, 7.197, 20.162], [7.756, 1.893, 19.042], [2.346, 5.749, 22.955], [2.671, 0.498, 24.766], [10.365, 0.505, 24.704], [4.63, 3.919, 16.35], [1.232, 4.0, 23.238], [3.937, 8.229, 14.815], [7.925, 7.504, 24.767], [2.67, 3.997, 24.768], [3.71, 0.423, 20.726], [6.018, 7.508, 21.13], [7.724, 9.266, 16.476], [5.077, 9.244, 20.556], [1.235, 7.499, 23.235], [5.067, 5.755, 22.76], [0.976, 0.529, 21.061], [1.138, 9.233, 19.105], [6.238, 0.45, 21.104], [4.625, 1.973, 16.811], [5.605, 5.235, 18.786], [9.534, 5.21, 17.656], [1.236, 0.499, 23.235], [7.926, 0.502, 24.766], [1.016, 7.741, 14.758], [2.348, 2.332, 19.873], [10.118, 9.157, 20.615], [4.425, 2.428, 20.734], [2.671, 7.501, 24.766], [8.901, 7.691, 20.515], [7.594, 5.752, 22.956], [2.348, 9.25, 22.95], [1.974, 7.4, 19.074], [6.268, 3.899, 21.055], [7.559, 4.53, 17.327], [10.364, 4.005, 24.712], [6.938, 3.766, 19.18], [10.366, 7.501, 24.707], [9.071, 5.751, 24.339], [5.066, 2.258, 22.761], [10.318, 5.754, 22.75], [7.924, 4.002, 24.769], [3.816, 2.249, 24.345], [9.072, 9.251, 24.336], [6.483, 0.502, 23.244], [10.321, 9.253, 22.75], [3.818, 9.249, 24.342], [2.701, 7.438, 17.252], [5.936, 5.349, 16.472], [1.008, 7.533, 21.073], [4.301, 8.514, 16.93], [3.817, 5.749, 24.345], [6.484, 7.503, 23.244], [4.594, -0.311, 14.142], [3.22, 6.314, 13.277], [8.735, 4.757, 19.496], [2.471, 0.269, 19.144], [7.077, 4.687, 12.881], [5.668, 7.213, 16.983], [0.746, 4.082, 21.134], [2.939, 1.261, 17.525], [4.6, 8.517, 12.455], [4.785, -0.108, 16.107], [6.425, -0.917, 19.081], [5.96, 6.301, 14.444], [4.901, 6.89, 13.086], [10.394, 9.582, 16.416], [3.852, 9.339, 18.77], [0.563, 5.957, 18.754], [8.191, 2.877, 15.775], [7.744, 0.228, 19.671], [10.259, 2.273, 19.206], [0.692, 2.357, 20.595], [5.178, 2.437, 18.832], [9.207, 6.814, 16.527], [6.809, 2.006, 16.512], [9.068, -0.62, 18.867], [2.23, 8.098, 13.663], [9.949, 5.953, 20.716], [9.753, 3.52, 16.584], [5.432, 3.566, 12.981], [6.486, 9.756, 13.833], [8.777, 1.82, 14.611], [8.76, 0.205, 21.165], [9.139, 8.592, 15.871], [1.435, 7.807, 12.007]]}, "run_times": ["melt and quench of 2 cells with the learned potential PET-MAD, 64 runs (173 atoms): 3,303 to 6,552 s each on 4 vCPUs (AMD EPYC).", "r²SCAN relaxation, 128 runs (173 atoms): 122 to 1,024 s each on 16 vCPUs (AMD EPYC, Intel Xeon).", "HSE06 single point, 3 runs (173 atoms): 577 to 1,211 s each on 16 vCPUs (AMD EPYC, Intel Xeon)."]}